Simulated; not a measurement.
{"formula": "Rb4NaTl3Br8", "space_group": "R-3m", "property": "Bader charges", "method": {"name": "r²SCAN+rVV10, with Bader's analysis of the density", "program": "our DFT code", "known_error": "In our tests on over 100 crystals, our DFT code's and VASP's mean charges of an element differed by 0.01 e in the median, and by about 0.3 e at most, in perchlorates, where our DFT code's match a calculation with all the electrons."}, "notes": ["A Bader charge is not an oxidation state: in a salt it's usually smaller, and in an alloy it also counts how the atoms share the space.", "Our own script averages the atoms' charges, and gives any maximum of the density on a bond between two like atoms of a non-metal or metalloid to those atoms.", "The values leave out spin–orbit coupling.", "The remaining notes are on the crystal's structure and ground state.", "Without spin–orbit coupling, the gap in r²SCAN+rVV10 of a halide of Tl or Pb is typically about 10% too narrow.", "With spin–orbit coupling a gap in r²SCAN+rVV10 is usually too narrow, so it needn't be nearer the real one than the gap without."], "structure": {"cell": {"a": 9.44, "c": 22.911}, "sites": [["Rb", "3a", 0, 0, 0], ["Rb", "9e", 0.5, 0, 0], ["Na", "3b", 0, 0, 0.5], ["Tl", "9d", 0.5, 0, 0.5], ["Br", "6c", 0, 0, 0.2478], ["Br", "18h", 0.1588, 0.8412, 0.5771]], "relaxed_in": "r²SCAN+rVV10", "starting_structure": "a calculated one from the Alexandria database"}, "values": {"mean_charges_e": {"Rb": 0.83, "Na": 0.89, "Tl": 0.66, "Br": -0.78}, "mean_basin_volumes_Å3": {"Rb": 29.2, "Na": 11.1, "Tl": 33.2, "Br": 44.8}}, "ground_state": {"method": "r²SCAN+rVV10", "program": "our DFT code", "energy_above_hull_meV_per_atom": 32, "magnetic_order": "none"}, "run_times": {"this_property": ["Our DFT code, r²SCAN+rVV10 single point with Bader charges (16 atoms, 4×4×4 k-mesh): 46 s on 4 vCPUs (Intel Xeon)."]}}